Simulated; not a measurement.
{"formula": "LaPt2GaSi", "space_group": "P4/nmm", "property": "Bader charges", "method": {"name": "r²SCAN, with Bader's analysis of the density", "program": "our DFT code", "known_error": "In our tests on over 100 crystals, our DFT code's and VASP's mean charges of an element differed by 0.01 e in the median, and by about 0.3 e at most, in perchlorates, where our DFT code's match a calculation with all the electrons."}, "notes": ["Sites are numbered by element in the order of the structure's list, and are given only where an element's atoms differ by 0.05 e or more.", "A Bader charge is not an oxidation state: in a salt it's usually smaller, and in an alloy it also counts how the atoms share the space.", "Our own script averages the atoms' charges, and gives any maximum of the density on a bond between two like atoms of a non-metal or metalloid to those atoms.", "Electrons between the atoms, as in an electride, count as an atom's unless the density has a maximum there.", "The values leave out spin–orbit coupling."], "values": {"mean_charges_e": {"La": 1.65, "Pt": -1.45, "Ga": 0.42, "Si": 0.84}, "charges_of_unlike_sites_e": {"Pt1": -1.01, "Pt2": -1.9}, "mean_basin_volumes_Å3": {"La": 20.7, "Pt": 23.8, "Ga": 14.1, "Si": 12.3}}, "structure": {"origin_choice": 2, "cell": {"a": 4.333, "c": 10.081}, "sites": [["La", "2c", 0.25, 0.25, 0.259], ["Pt", "2a", 0.75, 0.25, 0], ["Pt", "2c", 0.25, 0.25, 0.6131], ["Ga", "2c", 0.25, 0.25, 0.8673], ["Si", "2b", 0.75, 0.25, 0.5]], "relaxed_in": "r²SCAN", "starting_structure": "a calculated one from the Open Quantum Materials Database"}, "ground_state": {"method": "r²SCAN", "program": "our DFT code", "energy_above_hull_meV_per_atom": 31, "magnetic_order": "none"}, "notes_on_the_results": {"notes": ["The remaining notes are on the crystal's structure and ground state.", "The crystal lies 31 meV per atom above another structure of this formula, one from OQMD in space group P4/nmm too but with its atoms arranged differently."]}, "run_times": {"this_property": ["Our DFT code, r²SCAN single point with Bader charges (10 atoms, 486 k-points): 30 s on 4 vCPUs (AMD EPYC)."]}}